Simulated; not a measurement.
{"formula": "Zn3P2S8", "space_group": "P-4n2", "property": "lattice thermal conductivity", "of": {"temperature_K": 300}, "method": {"name": "the phonons' Boltzmann equation with three-phonon, four-phonon and isotope scattering, and wave-like tunnelling between branches, on forces from r²SCAN", "program": "The DFT code, phono3py 4.13 and FourPhonon 1.3, with our own scripts for the force constants", "known_error": "In our test of r²SCAN near 300 K on 44 crystals that are bonded in three dimensions, it lay typically 13% above single crystals' measured values and 50% above polycrystals', and one in ten was off by a factor of 2."}, "notes": ["The conductivity is a mean over directions, for the perfect lattice as it is at 0 K, whether or not that survives to this temperature.", "The force constants were fitted to the forces in 54 randomly displaced supercells, with Born charges found by perturbation theory with r²SCAN.", "The strongest bonds set the cubic forces' share, which says little of a loosely held atom.", "The carriers' medians are weighted by the heat that each mode carries, and that of the free path needn't be the product of the other two. These medians follow whichever modes still carry the heat, so more scattering can raise them.", "Branches are counted from the lowest at each wavevector.", "The phonons' mesh has 245 wavevectors, and a listed mode's share of the heat is that of all its equivalent wavevectors together. The modes nearest Γ also stand for the longer waves that the mesh misses, so their shares, and those of the lowest frequencies, depend on the mesh.", "Tunnelling between branches is in the conductivity, and is left out of the shares of the heat and of the medians.", "The grains' walls are taken to scatter every phonon. The values by axis within one grain have the bulk crystal's tunnelling.", "An element's sites are numbered in the order in which the structure lists them.", "Wavevectors q are in the reciprocal axes of the conventional cell.", "The remaining notes are on the crystal's structure and ground state.", "The gap in r²SCAN is typically 20 to 30% too narrow, by our tests."], "values": {"conductivity_W_per_m_K": 4.4, "conductivity_by_axis_W_per_m_K": {"a": 3.8, "b": 3.8, "c": 5.6}, "isotopically_pure_conductivity_W_per_m_K": 4.5, "conductivity_in_100_nm_grains_W_per_m_K": 2.4, "conductivity_by_axis_within_one_100_nm_grain_W_per_m_K": {"a": 2.1, "b": 2.1, "c": 3.0}, "frequency_below_which_heat_is_carried_in_100_nm_grains_cm-1": {"50%": 48, "90%": 79}, "percent_of_heat_by_the_lowest_three_branches_in_100_nm_grains": 75, "lattice_thermal_diffusivity_mm2_per_s": 2.7, "isochoric_heat_capacity_MJ_per_m3_K": 1.66, "heat_carriers": {"median_free_path_nm": 86, "median_speed_km_per_s": 2.7, "median_lifetime_ps": 26, "percent_of_heat_capacity_that_carries_half_the_heat": 0.58}, "frequency_below_which_heat_is_carried_cm-1": {"50%": 40, "90%": 70}, "percent_of_heat_by_frequency_cm-1": {"0 to 20": 8, "20 to 30": 20, "30 to 40": 21, "40 to 50": 18, "50 to 60": 15, "60 to 70": 7, "70 to 80": 5, "over 80": 5}, "percent_of_heat_by_branch": {"1": 35, "2": 23, "3": 27, "4": 3, "5": 3, "6": 2, "7 to 78": 7}, "modes_that_carry_the_most_heat": [{"branch": 3, "at": "q = (1/7, 0, 1/5)", "equivalent_wavevectors": 8, "frequency_cm-1": 48, "speed_km_per_s": 4.6, "lifetime_ps": 26, "percent_of_heat": 5.2}, {"branch": 3, "at": "q = (1/7, 0, 0)", "equivalent_wavevectors": 4, "frequency_cm-1": 26, "speed_km_per_s": 4.2, "lifetime_ps": 62, "percent_of_heat": 5.2}, {"branch": 3, "at": "q = (0, 0, 1/5)", "equivalent_wavevectors": 2, "frequency_cm-1": 33, "speed_km_per_s": 4.4, "lifetime_ps": 74, "percent_of_heat": 4.3}, {"branch": 1, "at": "q = (1/7, 0, 1/5)", "equivalent_wavevectors": 8, "frequency_cm-1": 19, "speed_km_per_s": 2.3, "lifetime_ps": 86, "percent_of_heat": 4.2}, {"branch": 1, "at": "q = (1/7, 0, 0)", "equivalent_wavevectors": 4, "frequency_cm-1": 17, "speed_km_per_s": 2.7, "lifetime_ps": 120, "percent_of_heat": 4.0}, {"branch": 3, "at": "q = (1/7, 1/7, 1/5)", "equivalent_wavevectors": 8, "frequency_cm-1": 56, "speed_km_per_s": 4.4, "lifetime_ps": 24, "percent_of_heat": 3.7}, {"branch": 2, "at": "q = (1/7, 0, 0)", "equivalent_wavevectors": 4, "frequency_cm-1": 21, "speed_km_per_s": 3.4, "lifetime_ps": 59, "percent_of_heat": 3.1}, {"branch": 2, "at": "q = (1/7, 0, 1/5)", "equivalent_wavevectors": 8, "frequency_cm-1": 29, "speed_km_per_s": 2.9, "lifetime_ps": 38, "percent_of_heat": 3.1}], "heat_capacity_weighted_anharmonic_linewidth_percent_of_frequency": 1.8, "cubic_forces_at_classical_thermal_displacements_percent_of_harmonic": 16, "four_phonon_percent_of_heat_carrying_phonons_scattering": 11, "tunnelling_percent_of_conductivity": 4}, "structure": {"cell": {"a": 7.833, "c": 9.096}, "sites": [["Zn", "2a", 0, 0, 0], ["Zn", "4h", 0, 0.5, 0.0154], ["P", "4f", 0.2423, 0.2577, 0.25], ["S", "8i", 0.0235, 0.7485, 0.8622], ["S", "8i", 0.0312, 0.237, 0.3749]], "relaxed_in": "r²SCAN", "starting_structure": "a measured one from the Crystallography Open Database"}, "ground_state": {"method": "r²SCAN", "program": "dft", "energy_above_hull_meV_per_atom": 0, "magnetic_order": "none"}, "notes_on_the_results": {"notes": ["The conductivity would be 14% higher without four-phonon scattering, and unchanged in the relaxation-time approximation.", "Our own correction for the longest sound waves, which phono3py's mesh samples poorly, gives 17% of the conductivity.", "Tunnelling isn't calculated again for the mean values without four-phonon scattering, with one isotope of each element and in grains, but is held at 0.16 W/(m K).", "By the fitted force constants, the lowest optical mode at Γ is 70 cm⁻¹, moving the atoms mostly perpendicular to c, with 69% of its kinetic energy on Zn (54% on Zn2 and 15% on Zn1) and 30% on S (18% on S2 and 12% on S1); and the lowest mode of the waves that double the cell, at R, is 48 cm⁻¹, with 46% of its kinetic energy on S (23% on S2 and 23% on S1) and 45% on Zn (28% on Zn2 and 17% on Zn1).", "A separate calculation of its harmonic spectrum, by frozen waves, found no imaginary mode at its own wavevectors."]}, "run_times": {"this_property": ["Drawing of randomly displaced supercells: 2 s on 4 vCPUs (Intel Xeon).", "r²SCAN single point, 58 runs: from 12 s (104 atoms, 2 k-points) to 60 s (78 atoms, 12 k-points) on 16 vCPUs, summing to 22 min.", "r²SCAN DFPT permittivity and Born charges with their ground state (26 atoms, 36 k-points, further k-points of its own for the field's response): 21 s on 16 vCPUs (AMD EPYC).", "phono3py and FourPhonon, phonon Boltzmann transport with three-phonon scattering and randomly sampled four-phonon processes, after a fit of force constants to given forces (26 atoms, 245 three-phonon q-points): 5.1 min on 16 vCPUs (Intel Xeon).", "Together these used 7.4 vCPU-hours."]}}